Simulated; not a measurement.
{"formula": "Ta3Fe8Al", "space_group": "P3m1", "property": "magnetic ground state among collinear orders", "method": {"name": "r²SCAN", "program": "dft", "known_error": "On metals of V to Ni other than oxides and halides in our tests, it told rightly whether a magnet has a net moment or is an antiferromagnet in 82 of 96, made strong magnets' net moments 14% too large on average, and gave moments to 13 of 22 that have no magnetic order. Its competing phases and elements may have used any of our builds. Put on one zero, their energies agreed within 0.13 meV per atom in nine of ten, but about one magnetic run in fifty ended in another state."}, "notes": ["The moments are spins alone, and a site's is that within a sphere whose radius is about 0.4 of its atom's shortest bond.", "A label such as Ta1 counts that element's sites, in the structure's order.", "The values with spin–orbit coupling rest on a further run, with no atom moved and the spins started along c. All the others leave it out.", "The polarisation is averaged over about 0.1 eV.", "Moments that are too large can reverse the polarisation's sign, as they do in iron.", "r²SCAN puts the magnetic metals Cr, Fe and Co too low in energy beside many of their compounds, so one that has been made can seem unstable, most of all where that element is among its competing phases.", "In our tests r²SCAN made most magnetic metals' net moments too large, a few by over half. A weak moment can be several times too large, and even a large one may not be real."], "caution": "Some of these results are doubtful; see the notes after them.", "structure": {"cell": {"a": 4.827, "c": 7.845}, "sites": [["Ta", "1a", 0, 0, 0], ["Ta", "1a", 0, 0, 0.3819], ["Ta", "1b", "1/3", "2/3", 0.5089], ["Fe", "1c", "2/3", "1/3", 0.441], ["Fe", "1c", "2/3", "1/3", 0.9419], ["Fe", "3d", 0.4968, 0.5032, 0.1919], ["Fe", "3d", 0.8351, 0.1649, 0.6928], ["Al", "1b", "1/3", "2/3", 0.8835]], "relaxed_in": "r²SCAN", "starting_structure": "a calculated one from the Materials Project"}, "values": {"magnetic_order": "ferrimagnetic", "kind_of_order_is_decided_in_this_method": true, "net_moment_μB_per_formula_unit": 15.69, "magnetisation_T": 1.16, "site_moments_μB": {"Ta1": -0.61, "Ta2": -0.39, "Ta3": -0.51, "Fe1": 2.46, "Fe2": 2.42, "Fe3": 2.32, "Fe4": 2.35, "Al": -0.1}, "spin_polarisation_at_fermi_level_percent": 20, "with_spin_orbit": {"sizes_of_spin_moments_μB": {"Ta": {"from": 0.38, "to": 0.6}, "Fe": {"from": 2.32, "to": 2.46}}, "net_spin_moment_μB_per_formula_unit": 15.74}, "without_it_on_the_same_k_points": {"sizes_of_spin_moments_μB": {"Ta": {"from": 0.39, "to": 0.6}, "Fe": {"from": 2.32, "to": 2.47}}, "net_spin_moment_μB_per_formula_unit": 15.73}, "list_of_orders": [{"order": "parallel spins on Fe1, Fe2, Fe3 and Fe4 with Ta1 and Ta3 opposed", "energy_meV_per_magnetic_atom": 0}, {"order": "spins opposed in none of the Fe2–Fe4 pairs at 2.41 Å, all of the Fe1–Fe3 pairs at 2.42 Å, none of the Fe2–Fe3 pairs at 2.42 Å and none of the Fe1–Fe4 pairs at 2.43 Å", "energy_meV_per_magnetic_atom": 12.2}, {"order": "spins opposed in all of the Fe2–Fe4 pairs at 2.41 Å, all of the Fe1–Fe3 pairs at 2.42 Å, none of the Fe2–Fe3 pairs at 2.42 Å and none of the Fe1–Fe4 pairs at 2.43 Å", "energy_meV_per_magnetic_atom": 34}]}, "ground_state": {"method": "r²SCAN", "program": "dft", "energy_above_hull_meV_per_atom": 34}, "notes_on_the_results": {"notes": ["By their coarse meshes of k-points, the list's energies can be several meV off.", "This is the lowest state found from 26 collinear starts. The list's distances and energies, per Fe, are from rougher runs with fewer k-points, on the structure relaxed from parallel spins. With the two compared states relaxed and with the full k-points, the best other state whose large spins aren't parallel lies 9.6 meV per Fe higher. The list leaves out further states, from +35 up."]}}